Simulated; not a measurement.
{"formula": "CuSc2B4O10", "space_group": "P2_1/c", "property": "band gap", "method": {"name": "HSE06, without phonons or spin–orbit coupling", "program": "dft", "known_error": "In our tests on nine magnetic oxides of copper, HSE06's gap was always wider than the measured one, by 1.4 eV on average."}, "notes": ["Excitations within a partly filled d shell can absorb light far below this gap.", "Coordinates of k are in the reciprocal axes of the conventional cell.", "The remaining notes are on the crystal's structure and ground state.", "r²SCAN can choose the wrong magnetic order, or give one to a crystal that really has none."], "caution": "The crystal's structure or ground state is in some doubt; see the notes after the results.", "values": {"band_gap_eV": 4.13, "gap_type": "indirect", "valence_top_at": "Γ", "conduction_bottom_at": "zone-boundary point k = (0.5, 0, −0.5)", "least_direct_gap_eV": 4.18, "least_direct_gap_at": "Γ", "sizes_of_the_largest_moments_within_atomic_spheres_μB": {"Cu": 0.75}}, "structure": {"cell": {"a": 4.453, "b": 7.018, "c": 9.124, "beta": 90.74}, "sites": [["Cu", "2a", 0, 0, 0], ["Sc", "4e", 0.0052, 0.0937, 0.6604], ["B", "4e", 0.4637, 0.2263, 0.4249], ["B", "4e", 0.47, 0.5962, 0.3307], ["O", "4e", 0.208, 0.0895, 0.1719], ["O", "4e", 0.2209, 0.105, 0.4642], ["O", "4e", 0.3206, 0.0933, 0.8611], ["O", "4e", 0.3348, 0.6542, 0.1895], ["O", "4e", 0.3542, 0.7282, 0.4427]], "relaxed_in": "r²SCAN", "starting_structure": "a calculated one from the Open Quantum Materials Database"}, "ground_state": {"method": "r²SCAN", "program": "dft", "energy_above_hull_meV_per_atom": 11, "band_gap_eV": 1.59, "magnetic_order": "antiferromagnetic", "kind_of_order_is_decided_in_this_method": false}, "notes_on_the_results": {"notes": ["The remaining notes are on the crystal's structure and ground state.", "The magnetic order is undecided, since the lowest states are too close to rank with confidence.", "The gap depends on the order: in r²SCAN and on the same k-points, another state, with a net moment of 1.0 μB per formula unit, has a gap that is 0.08 eV narrower."]}, "run_times": {"this_property": ["HSE06 single point with band energies (34 atoms, 30 k-points, bands at 7 k-points, spin-polarised): 94 s on 16 vCPUs (AMD EPYC)."]}}